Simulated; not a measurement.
{"formula": "CsTiF5", "space_group": "Immm", "property": "spin–orbit splittings at the band edges", "method": {"name": "r²SCAN with spin–orbit coupling", "program": "dft", "known_error": "In our tests on 11 semiconductors with no atom heavier than tellurium, r²SCAN's split-off energies were typically 5% under the measured ones (in Carrier and Wei, arXiv:cond-mat/0403409), while its gaps are usually too narrow, and its spin splittings have had only one test against measurement (Sakano et al., arXiv:1205.3005)."}, "notes": ["The bands, and so the gap, were made self-consistent with spin–orbit coupling, with no atom moved.", "The crystal has an inversion, which with time reversal keeps every level twofold, so no band's spins are split.", "Coordinates of k are in the reciprocal axes of the conventional cell.", "The remaining notes are on the crystal's structure and ground state.", "The gap of a halide in r²SCAN is typically 25 to 35% too narrow, by our tests."], "caution": "The crystal's structure or ground state is in some doubt; see the notes after the results.", "structure": {"cell": {"a": 3.948, "b": 8.164, "c": 9.528}, "sites": [["Cs", "2a", 0, 0, 0], ["Ti", "2c", 0.5, 0.5, 0], ["F", "2d", 0.5, 0, 0.5], ["F", "4h", 0, 0.2264, 0.5], ["F", "4i", 0, 0, 0.3082]], "relaxed_in": "r²SCAN", "starting_structure": "a calculated one from the Alexandria database"}, "values": {"r²SCAN_gap_without_the_coupling_eV": 4.81, "r²SCAN_gap_with_the_coupling_eV": 4.81, "valence_top_at": "near k = (0, 0.22, 0)", "conduction_bottom_at": "zone-boundary point k = (0, 0, 1)", "valence_spin_splitting_meV": 0, "valence_spin_splitting_coefficient_α_eV_Å": 0, "conduction_spin_splitting_meV": 0, "conduction_spin_splitting_coefficient_α_eV_Å": 0}, "ground_state": {"method": "r²SCAN", "program": "dft", "energy_above_hull_meV_per_atom": 72, "magnetic_order": "none"}, "notes_on_the_results": {"notes": ["Without the coupling, neither edge is a threefold level that lies clear of the other bands, so no split-off energy is given.", "The remaining notes are on the crystal's structure and ground state.", "The crystal's relaxation began in space group Imm2 with 7 atoms in the primitive cell, and ended within 0.03 Å of the higher symmetry of space group Immm.", "The crystal lies 72 meV per atom above another structure of this formula, one built by analogy with a form of RbCrF₅, in space group Pmc2_1."]}, "run_times": {"this_property": ["r²SCAN+SOC single point with band energies (7 atoms, 72 k-points, with a search for the band edges over many further k-points): 8 s on 16 vCPUs (Intel Xeon)."]}}